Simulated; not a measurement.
{"formula": "BiMgNi2O6", "space_group": "R3", "property": "relaxed structure and formation energy", "method": {"name": "r²SCAN+U (U = 2.4 eV on Ni)", "program": "dft", "known_error": "On oxides and halides with a U in our tests, it missed measured formation enthalpies by 0.03 eV per atom and volumes by 1% on average. Its competing phases and elements may have used any of our builds. Put on one zero, their energies agreed within 0.13 meV per atom in nine of ten, but about one magnetic run in fifty ended in another state."}, "notes": ["A learned potential took the relaxation's first steps, and DFT finished it. No distortion of lower symmetry was looked for, except any that an order of spins or orbitals brings, so the crystal may be unstable against one.", "The values with spin–orbit coupling rest on a further run, with no atom moved and the spins started along c. All the others leave it out. In our tests on four compounds of Pb, formation energies lay 0.12 eV per atom below measured enthalpies on average without the coupling, and 0.03 below with it.", "The hull is built from a list of measured and predicted phases of these elements, in the same method. Most of those were relaxed by a learned potential and then loosely by DFT, which in a few left the potential's cell as it was.", "The energies of the metals with a U, and of O₂, F₂ and Cl₂, each have a shift that is fitted to measured formation enthalpies.", "The states at the Fermi level are averaged over about 0.1 eV.", "A label such as Ni1 counts that element's sites, in the structure's order.", "The formation energy is relative to rhombohedral Bi, hcp Mg, Ni's fitted energy and O₂'s fitted energy.", "Our list of phases has no other structure of this formula, so none was compared.", "r²SCAN+U can choose the wrong magnetic order, or give one to a crystal that really has none."], "caution": "Some of these results are doubtful; see the notes after them.", "values": {"formation_energy_eV_per_atom": -1.448, "energy_above_hull_meV_per_atom": 31, "band_gap_eV": 0.0, "states_at_fermi_level_per_eV_per_atom": 0.2, "unenhanced_sommerfeld_coefficient_mJ_per_K2_per_mol_of_atoms": 0.46, "density_g_per_cm3": 6.9, "volume_Å3_per_atom": 10.75, "magnetic_order": "ferromagnetic", "kind_of_order_is_decided_in_this_method": true, "net_moment_μB_per_formula_unit": 3.0, "formation_energy_with_spin_orbit_eV_per_atom": -1.402, "band_gap_with_spin_orbit_eV": 0.0, "states_at_fermi_level_with_spin_orbit_per_eV_per_atom": 0.2, "dimensions_of_bonding": 3, "is_polar": true, "nearest_neighbours_Å": {"Ni–O": 1.99, "Mg–O": 2.05, "Bi–O": 2.09}, "neighbours": {"Bi": "6 O (3 at 2.09 and 3 at 2.16 Å) [BiO₆ octahedron, angles 78 to 105°]", "Mg": "6 O (3 at 2.05 and 3 at 2.16 Å) [MgO₆ octahedron, angles 76 to 106°]", "Ni1": "6 O (3 at 2.00 and 3 at 2.05 Å) [NiO₆ octahedron, angles 83 to 98°]", "Ni2": "6 O (3 at 1.99 and 3 at 2.05 Å) [NiO₆ octahedron, angles 81 to 98°]", "O1": "2 Ni at 1.99 and 2.05 Å, 1 Mg at 2.05 Å and 1 Bi at 2.16 Å", "O2": "2 Ni at 2.00 and 2.05 Å, 1 Bi at 2.09 Å and 1 Mg at 2.16 Å"}, "shortest_distances_of_other_pairs_Å": {"Bi–Ni": 2.82, "Mg–Ni": 2.86, "Bi–Mg": 3.77, "Ni–Ni": 3.77}, "lowest_mixture_of_other_formulas": [{"formula": "Mg4Ni3O8", "space_group": "I4/mmm", "share_of_atoms": 0.375, "formation_energy_eV_per_atom": -2.152, "structure_is_from": "our own calculations"}, {"formula": "BiO2", "space_group": "C2/c", "share_of_atoms": 0.3, "formation_energy_eV_per_atom": -1.199, "structure_is_from": "the Materials Project"}, {"formula": "Ni7O8", "space_group": "Fm-3m", "share_of_atoms": 0.268, "formation_energy_eV_per_atom": -1.166, "structure_is_from": "our own calculations"}, {"formula": "O2", "share_of_atoms": 0.057}], "energy_above_that_mixture_meV_per_atom": 31}, "structure": {"cell": {"a": 5.181, "c": 13.877}, "sites": [["Bi", "3a", 0, 0, 0], ["Mg", "3a", 0, 0, 0.4981], ["Ni", "3a", 0, 0, 0.2035], ["Ni", "3a", 0, 0, 0.7044], ["O", "9b", 0.0428, 0.6879, 0.7743], ["O", "9b", 0.0483, 0.3585, 0.2738]], "relaxed_in": "r²SCAN+U (U = 2.4 eV on Ni)", "before_relaxation": {"source": "a calculated one from the Alexandria database", "space_group": "R3", "cell": {"a": 5.252, "c": 14.065}, "sites": [["Bi", "3a", 0, 0, 0], ["Mg", "3a", 0, 0, 0.4975], ["Ni", "3a", 0, 0, 0.2034], ["Ni", "3a", 0, 0, 0.7045], ["O", "9b", 0.0416, 0.6869, 0.7741], ["O", "9b", 0.0501, 0.36, 0.2728]]}}, "notes_on_the_results": {"notes": ["Through its 6 O, Bi shares a face with 1 Ni, edges with 3 Ni, and corners with 6 Mg and 3 Ni. Through its 6 O, Mg shares a face with 1 Ni, edges with 3 Ni, and corners with 6 Bi and 3 Ni. Through its 6 O, Ni1 shares a face with 1 Bi, edges with 3 Mg, and corners with 3 Bi and 6 Ni (Ni–O–Ni 138 to 139°). Through its 6 O, Ni2 shares a face with 1 Mg, edges with 3 Bi, and corners with 3 Mg and 6 Ni (Ni–O–Ni 138 to 139°).", "The relaxed crystal is itself among the listed phases, one from Alexandria.", "The gap depends on the magnetic order: on the k-points of the final runs in r²SCAN+U, an order with opposed spins at +6.6 meV per Ni has a gap of about 0.4 eV, where the given order has none.", "The Ni ions lie on a symmetry axis and, by a rough count from the net moment, may have their d level partly filled, and no run started from a Jahn–Teller distortion that alternates from ion to ion. So r²SCAN+U could have missed a gap that needs such a distortion, or an order of the orbitals or charges.", "Occupations of the d shells' natural orbitals, out of 1 for each spin, with U = 2.4 eV on Ni: Ni1, majority 0.99 × 3, 0.93 × 2 and minority 0.99 × 3, 0.19 × 2; Ni2, majority 1.00 × 2, 0.99, 0.92 × 2 and minority 0.99 × 3, 0.19 × 2.", "The electrons with a U may settle in several states, and this is the lowest that a search found in this cell.", "Its electrons could fill whole bands, but these overlap the next by at least 0.89 eV.", "The crystal comes out as a metal with its U, which suits insulators: a U favours moments, and an order of charges or orbitals that would open a gap can be missed."]}, "run_times": {"relaxation_and_ground_state": ["The learned potential PET-OMat, first guess at the structure, which DFT may not use (10 atoms): 12 s on 4 vCPUs (AMD EPYC).", "r²SCAN+U single point, 8 runs (10 atoms): from 9 s (4×4×4 k-mesh, spin-polarised, light settings) to 29 s (256 k-points, spin-polarised, light settings) on 4 vCPUs, summing to 2.1 min.", "r²SCAN+U single point, 15 runs (spin-polarised): from 9 s (20 atoms, 108 k-points, light settings) to 6.6 min (40 atoms, 256 k-points) on 16 vCPUs (AMD EPYC), summing to 13 min.", "r²SCAN+U search for the lowest filling of the orbitals, 3 runs (spin-polarised, light settings): from 14 s (10 atoms, 3×3×3 k-mesh) to 2.2 min (20 atoms, 12 k-points) on 4 vCPUs (Intel Xeon), summing to 2.7 min.", "r²SCAN+U relaxation, 6 runs (spin-polarised): from 20 s (10 atoms, 7×7×7 k-mesh, 6 steps) to 4.9 min (40 atoms, 100 k-points, 15 steps) on 16 vCPUs (AMD EPYC), summing to 12 min.", "r²SCAN+U single point with band energies, 3 runs (10 atoms, 1,024 k-points, spin-polarised): from 19 s (bands at 12 k-points) to 47 s (bands at 350 k-points) on 16 vCPUs (AMD EPYC), summing to 87 s.", "r²SCAN+U single point with density of states (10 atoms, 6×6×6 k-mesh, 12×12×12 k-mesh for the density of states, spin-polarised): 23 s on 16 vCPUs (AMD EPYC).", "r²SCAN+U+SOC single point with density of states (10 atoms, 6×6×6 k-mesh, 12×12×12 k-mesh for the density of states): 57 s on 16 vCPUs (AMD EPYC).", "Together these used 7.7 vCPU-hours."]}}